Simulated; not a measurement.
{"formula": "P4O7", "space_group": "P2_1/c", "property": "electric field gradients and quadrupole couplings", "method": {"name": "r²SCAN+rVV10", "program": "dft", "known_error": "In our tests on 74 crystals, 83 quadrupole couplings of various elements lay typically 10% from the measured ones, and within 25% four times in five, though small ones can be far off."}, "notes": ["The gradients are for atoms at rest. Vzz is the tensor's principal value of largest size. A coupling is the size of eQVzz/h, for the isotope's tabulated quadrupole moment Q (Stone, IAEA, INDC(NDS)-0833, 2021). A site's number counts its element's sites in the structure's order.", "The remaining notes are on the crystal's structure and ground state.", "In a crystal of molecules, the gap in r²SCAN+rVV10 was typically 35 to 45% narrower than by G₀W₀ in our tests."], "structure": {"cell": {"a": 6.62, "b": 9.667, "c": 10.916, "beta": 119.33}, "sites": [["P", "4e", 0.0183, 0.2099, 0.0178], ["P", "4e", 0.2121, 0.6052, 0.8827], ["P", "4e", 0.3551, 0.6026, 0.1783], ["P", "4e", 0.4663, 0.6601, 0.5521], ["O", "4e", 0.0141, 0.1818, 0.6383], ["O", "4e", 0.107, 0.6848, 0.1188], ["O", "4e", 0.1797, 0.5193, 0.7652], ["O", "4e", 0.2022, 0.6125, 0.5088], ["O", "4e", 0.3008, 0.5249, 0.0273], ["O", "4e", 0.3975, 0.7253, 0.9209], ["O", "4e", 0.4816, 0.2298, 0.3216]], "relaxed_in": "r²SCAN+rVV10", "starting_structure": "a measured one from the Crystallography Open Database"}, "values": {"sites": {"P1": {"Vzz_1e21_V_per_m2": -17.3, "asymmetry": 0.13}, "P2": {"Vzz_1e21_V_per_m2": -7.56, "asymmetry": 0.04}, "P3": {"Vzz_1e21_V_per_m2": -17.2, "asymmetry": 0.12}, "P4": {"Vzz_1e21_V_per_m2": -17.2, "asymmetry": 0.13}, "O1": {"Vzz_1e21_V_per_m2": 12.3, "asymmetry": 0.55, "Vzz_axis": "at 29° to its shortest bond (to P)", "isotope": "17O", "quadrupole_coupling_size_MHz": 7.58, "highest_NQR_line_MHz": 2.16}, "O2": {"Vzz_1e21_V_per_m2": 12.2, "asymmetry": 0.4, "Vzz_axis": "at 26° to its shortest bond (to P)", "isotope": "17O", "quadrupole_coupling_size_MHz": 7.55, "highest_NQR_line_MHz": 2.2}, "O3": {"Vzz_1e21_V_per_m2": 6.85, "asymmetry": 0.04, "Vzz_axis": "towards a neighbouring P", "isotope": "17O", "quadrupole_coupling_size_MHz": 4.24, "highest_NQR_line_MHz": 1.27}, "O4": {"Vzz_1e21_V_per_m2": 12.4, "asymmetry": 0.39, "Vzz_axis": "at 25° to its shortest bond (to P)", "isotope": "17O", "quadrupole_coupling_size_MHz": 7.7, "highest_NQR_line_MHz": 2.25}, "O5": {"Vzz_1e21_V_per_m2": 12.4, "asymmetry": 0.56, "Vzz_axis": "at 28° to its shortest bond (to P)", "isotope": "17O", "quadrupole_coupling_size_MHz": 7.68, "highest_NQR_line_MHz": 2.18}, "O6": {"Vzz_1e21_V_per_m2": 12.2, "asymmetry": 0.57, "Vzz_axis": "at 28° to its shortest bond (to P)", "isotope": "17O", "quadrupole_coupling_size_MHz": 7.57, "highest_NQR_line_MHz": 2.15}, "O7": {"Vzz_1e21_V_per_m2": 12.3, "asymmetry": 0.39, "Vzz_axis": "at 26° to its shortest bond (to P)", "isotope": "17O", "quadrupole_coupling_size_MHz": 7.64, "highest_NQR_line_MHz": 2.23}}}, "ground_state": {"method": "r²SCAN+rVV10", "program": "dft", "energy_above_hull_meV_per_atom": 120, "magnetic_order": "none"}, "notes_on_the_results": {"notes": ["By Löwdin's projections, O4's p orbital along the axis of Vzz holds 1.44 electrons, and the two across it 1.79 each on average; O5's p orbital along the axis of Vzz holds 1.46 electrons, and the two across it 1.79 each on average; O7's p orbital along the axis of Vzz holds 1.44 electrons, and the two across it 1.79 each on average. These counts move charge from anions to cations, so they compare only between sites with like neighbours, and to about 0.03 electron. In our tests such counts followed large changes of a gradient, but not always those of about 10%.", "The remaining notes are on the crystal's structure and ground state.", "Its volume ends 8% smaller than in the measured structure from which it began. The calculation leaves out thermal and zero-point expansion."]}, "run_times": {"this_property": ["r²SCAN+rVV10 single point with electric field gradients (44 atoms, 72 k-points): 27 s on 16 vCPUs (Intel Xeon).", "r²SCAN+rVV10 single point (44 atoms, 72 k-points): 45 s on 16 vCPUs (Intel Xeon).", "Together these used 19 vCPU-minutes."]}}